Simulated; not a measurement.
{"formula": "Sr2MoO5", "space_group": "C2/m", "property": "point defect", "of": {"defect": "O vacancy", "site": ["O", "4i", 0.4146, 0, 0.5932]}, "method": {"name": "r²SCAN supercell at one k-point, searched from several starting structures in PBEsol, corrected for its size, and set against HSE06's band edges", "program": "VASP 6.6.1, with our DFT code for the band edges and the permittivity, and pydefect 0.10.1 for the correction", "known_error": "Seven anion vacancies' levels were 0.6 eV from measured ones on average; formation energies were 0.5 eV off for Schottky and Frenkel pairs, nearly all in halides, and a like calculation of neutral oxygen vacancies was 0.8 eV off."}, "notes": ["Only the nearest neighbours are listed, so longer bonds may be left out.", "The remaining notes are on the crystal's structure and ground state.", "The gap in r²SCAN is typically 20 to 30% too narrow, by our tests."], "caution": "Some of these results are doubtful; see the notes after them.", "values": {"stable_charges": null, "transition_levels": null, "formation_energy_with_fermi_level_at_valence_band_top_eV": null, "formation_energy_with_fermi_level_in_mid_gap_eV": null}, "structure": {"cell": {"a": 12.804, "b": 6.068, "c": 7.464, "beta": 108.53}, "sites": [["Sr", "4i", 0.015, 0, 0.7727], ["Sr", "4i", 0.3548, 0, 0.9029], ["Mo", "4i", 0.3154, 0, 0.3677], ["O", "4g", 0, 0.2458, 0], ["O", "4i", 0.1859, 0, 0.4019], ["O", "4i", 0.4146, 0, 0.5932], ["O", "8j", 0.1757, 0.2664, 0.7727]], "relaxed_in": "r²SCAN", "starting_structure": "a calculated one from the Open Quantum Materials Database"}, "ground_state": {"method": "r²SCAN", "program": "our DFT code", "energy_above_hull_meV_per_atom": 93, "magnetic_order": "none"}, "notes_on_the_results": {"notes": ["Charges from +2 to −2 were calculated, in a supercell of 64 atoms whose images lie 9.6 Å apart. There, at one mean-value k-point, away from Γ, VASP relaxed eleven defect structures with PBEsol, and then, with r²SCAN, the best at each charge that the defect held. A relaxation stops, often at its first step in the second functional, once it is predicted to gain under 4 meV more in the first or 8 meV in the second, and that gain is counted. One that runs out of steps may have up to 50 meV left. The size correction (after Kumagai and Oba) uses a static permittivity of 6.3 to 13.0 by axis. Of two sites it is on the one that is lowest at a charge of +2, by 2.32 eV in PBEsol. Its other charges were started only there, and on another site its levels may differ. Of the four sites that O has, only three were calculated.", "The band edges are HSE06's, by our DFT code, 3.7 eV apart. Aligned by the mean electrostatic potential, HSE06's valence-band top lies 0.68 eV below r²SCAN's, and its conduction-band bottom 0.39 eV above r²SCAN's, whose gap is 2.63 eV with the supercell's settings. Unless it is said below, a deep level stays put while those edges move, so its depth changes by that edge's shift.", "The defect's levels aren't settled, since at a charge of −1 and −2 a run didn't finish or didn't settle.", "The study goes on without counting those runs of the defect, so none of the numbers below is settled. That leaves no calculated state at a charge of −2, though one there may be stable. It may lie far lower, so any formation energy below may be far too high, and any charge beyond those that were calculated is a guess. As the Fermi level rises through the gap, the defect's charge goes from +2 to +1, then 0, then −1. (+2/+1) lies 1.50 eV above the valence-band top and 2.20 eV below the conduction-band bottom. (+1/0) lies 1.87 eV above the valence-band top and 1.83 eV below the conduction-band bottom. (0/−1) lies 3.12 eV above the valence-band top and 0.58 eV below the conduction-band bottom.", "At a charge of +2, one O atom nearby moves 1.4 Å, to lie between two empty sites, and then has 2 Mo at 1.90 Å, while 2 other O atoms move 1.0 to 1.2 Å towards the site. At a charge of +1, with one unpaired electron and 78% of the atoms' spin on two Mo, one O atom nearby moves 1.3 Å, to lie between two empty sites, and then has 2 Mo at 1.90 Å, while 2 other O atoms move 1.0 to 1.3 Å towards the site. At a charge of 0, its nearest Mo (at first 1.76 Å away) moves about 0.2 Å outwards. At a charge of −1, with one unpaired electron and 80% of the atoms' spin on one Mo, its nearest Mo (at first 1.76 Å away) moves about 0.3 Å outwards.", "Formation energy, not settled: 1.47 eV with the Fermi level in mid-gap (−1.89 eV at the valence-band top and 0.90 eV at the conduction-band bottom), under the conditions of growth that favour the defect most, with a chemical potential, counted from the element at 0 K, of −3.44 eV for O, in equilibrium with solid Sr₃MoO₆ (structure by analogy), solid SrMoO₄ from the Materials Project and solid Sr₄Mo₃O₁₀ (structure by analogy). Under the conditions that favour it least, it costs 2.34 eV more. Where the energy is below zero, the defect would form until it had moved the Fermi level. These energies put the crystal 93 meV per atom above its competing phases of other formulas, so it is taken as level with them, which narrows the chemical potentials' range or fixes them.", "At a charge of 0 the defect can capture a hole from the valence-band top, which frees 1.87 eV. Its luminescence isn't settled, since its levels aren't, so these numbers are only for information. The atoms then move, by 11.5 amu^½ Å in mass-weighted distance, and give 1.30 eV to phonons, so the emission peaks at 0.57 eV. Of that relaxation, 0.37 eV is the correction for the cell's size, mostly for the ions' polarisation beyond it. The motion and its forces are only those within the cell. By the forces that set off that motion, the phonons' mean energy is 30 meV, and so the Huang–Rhys factor is 43. That makes the band 0.47 eV wide at half its height in the cold, and 0.64 eV at 300 K. The two states' parabolas cross 0.06 eV up, which is the classical barrier to capture without light. Any error in HSE06's gap passes into these energies.", "At a charge of −1 and −2 at least one starting structure didn't settle, or rearranged the whole cell, and is left out. It didn't settle on every site, so a lower one may have been missed."]}, "run_times": {"this_property": ["Our DFT code, r²SCAN single point (16 atoms, 36 k-points): 10 s on 4 vCPUs (AMD EPYC).", "Our DFT code, HSE06 single point with band energies (16 atoms, 36 k-points, bands at 2 k-points): 72 s on 16 vCPUs (AMD EPYC).", "Our DFT code, r²SCAN single point with band energies (16 atoms, 75 k-points, bands at 4 k-points): 14 s on 4 vCPUs (AMD EPYC).", "Our DFT code, r²SCAN DFPT Γ-point phonons, permittivity and Born charges with their ground state (16 atoms, 60 k-points, further k-points of its own for the field's response): 43 s on 16 vCPUs (AMD EPYC).", "pydefect, finite-size charge corrections, 12 runs: 2 to 4 s each on 4 vCPUs (AMD EPYC), summing to 33 s.", "Its runs, timed or not, include those on the perfect crystal, and any on an element, but not those behind its hull of competing phases."]}}